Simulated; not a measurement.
{"formula": "Mo3Mn3B4", "space_group": "Amm2", "property": "plasma frequency and Fermi velocity", "method": {"name": "r²SCAN", "program": "The DFT code and BoltzTraP2 26.3.1", "known_error": "In our tests on 28 metals, its plasma frequencies missed the measured ones by 13% in the median and were mostly too high, most of all in the magnets Fe and FeSn, at 1.7 and 2.6 times the measured."}, "notes": ["BoltzTraP2 interpolated the bands from 1188 irreducible k-points. The sums over the Fermi surface are at 300 K, without spin–orbit coupling. The plasma frequency is Drude's, unscreened. All electrons are taken to have one mean free path λ, which isn't calculated. Correlations that make electrons heavier are left out.", "These are the figures of the magnetic order that is given, and can change much with that order.", "The remaining notes are on the crystal's structure and ground state.", "r²SCAN can give a metal moments that are too large, or that the real one lacks, and can choose the wrong order."], "caution": "The crystal's structure or ground state is in some doubt; see the notes after the results.", "values": {"plasma_frequency_eV": 2.28, "rms_fermi_velocity_1e5_m_per_s": 2.58, "resistivity_times_mean_free_path_1e-16_ohm_m2": 26.3, "lowest_plasma_frequency_eV": 2.02, "highest_plasma_frequency_eV": 2.43, "resistivity_times_mean_free_path_along_best_axis_1e-16_ohm_m2": 24.3, "resistivity_times_mean_free_path_along_worst_axis_1e-16_ohm_m2": 31.1}, "structure": {"cell": {"a": 3.133, "b": 8.129, "c": 8.062}, "sites": [["Mo", "2a", 0, 0, 0], ["Mo", "4d", 0, 0.1765, 0.3273], ["Mn", "2a", 0, 0, 0.6483], ["Mn", "4e", 0.5, 0.2466, 0.5776], ["B", "2b", 0.5, 0, 0.2143], ["B", "2b", 0.5, 0, 0.4469], ["B", "4e", 0.5, 0.1102, 0.8176]], "relaxed_in": "r²SCAN", "starting_structure": "a calculated one from the Materials Project"}, "ground_state": {"method": "r²SCAN", "program": "dft", "energy_above_hull_meV_per_atom": 25, "magnetic_order": "antiferromagnetic", "kind_of_order_is_decided_in_this_method": false}, "notes_on_the_results": {"notes": ["The plasma frequency is 2.43 eV along c, 2.38 along a and 2.02 along b, with a root mean square of 2.28. On their own k-mesh, these sums have 0.31 states per eV and atom at the Fermi level.", "The resistivity times λ is 24.3 × 10⁻¹⁶ Ω m² along c, 24.5 along a and 31.1 along b, with a harmonic mean of 26.3.", "The remaining notes are on the crystal's structure and ground state.", "The magnetic order is undecided, since the lowest states are too close to rank with confidence."]}, "run_times": {"this_property": ["r²SCAN single point with band energies, 9 runs (20 atoms, 396 k-points, spin-polarised): from 46 s (bands at 78 k-points) to 1.9 min (bands at 450 k-points) on 16 vCPUs (AMD EPYC), summing to 13 min.", "BoltzTraP2, band interpolation and Boltzmann transport, 4 runs (20 atoms, 16 bands): from 4 s (78 irreducible k-points) to 9 s (1,188 irreducible k-points) on 4 vCPUs (AMD EPYC), summing to 22 s.", "Together these used 3.5 vCPU-hours."]}}